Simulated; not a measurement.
{"title": "A matched pair for the selective deposition of HfO₂: Hf(NMe₂)₄, with SiMe₃(NHSiMe₃) as the inhibitor, on W(110) and on Si₃N₄", "precursor": "Hf(NMe₂)₄ [tetrakis(dimethylamido)hafnium]", "inhibitor": "SiMe₃(NHSiMe₃) [hexamethyldisilazane]", "co-reactant": "H₂O [water]", "series": ["Selective deposition: Hf(NMe₂)₄ [tetrakis(dimethylamido)hafnium], after each inhibitor, on two surfaces. The first is bare W(110), and the second is amorphous Si₃N₄ with 4.3 NH₂ and 4.3 NH per nm²"], "method": "Plane-wave PAW DFT, on periodic slabs. Learned potentials quenched any glass and proposed the poses and paths, and r²SCAN+rVV10 refined the lowest, so it gives the structures, bond lengths and charges. The other functionals' energies are single points on those structures, with hybrids only where the slab has a gap. A lower pose or path may exist, and only a few sorts of first reaction were searched. On a layer those were up to three sorts at what is left of the surface, and one attack on the inhibitor.", "known_errors": "Such calculations failed our test of whether they predict a measured selectivity. A kinetic rule, which we fixed beforehand, turned their energies into a call of growth on one surface, on the other, or with no selectivity. It was right for 22 of 50 published cases (44%), where always saying “no selectivity” is right for 25. Of the 25 selective cases it got 6 and had 3 backwards, and it called 9 of the other 25 selective. Where all the functionals agreed it was right for 19 of 38. On 24 further cases it got 11, as does that same guess. This tests the slabs, the energies and that rule together, and says nothing of any one energy's accuracy. The simpler comparisons of rates that are given here weren't tested themselves, and neither they nor the methods' agreement should be read as a forecast of whether or where a film grows. Each surface is one small, ideal patch, which is taken to stay as it is. A rate is that of the most reactive site that was found, however scarce, so a face with few such sites can seem as reactive as one with many. Steps, grain boundaries, dirt, later reactions, the precursor's decomposition in the gas and the growth of nuclei are left out, so a ratio of first steps' rates isn't a film's selectivity. This method's transition states missed our check against measurements: r²SCAN+rVV10 put 18 of 19, mostly of small molecules on silicon and metals, lower against the gas than experiments do, and was off by 0.38 eV on average (76% of their mean size, or 3.7 decades in a rate at 250 °C), and rev-vdW-DF2 by 0.30 eV (59%). A second check judged r²SCAN+rVV10's mean errors by pass marks that we fixed beforehand. Its measurements are mostly of small molecules, and its desorptions mostly of weakly bound ones, near 200 K. The 55 free-energy barriers to desorption from metals were 22% off, mostly too high, which passes, but is no better than guessing one value for all (rev-vdW-DF2 was 30% off, mostly too low, and misses). Without Au and Ag r²SCAN+rVV10's error is 32%, which would miss. The 31 on bare oxides and graphite were 18% off, which passes (rev-vdW-DF2 was 29% off, and misses). The 20 prefactors of desorption were 1.5 decades off, mostly too high, which only just passes, but is no better than guessing one value for all. The 16 free-energy barriers to a first reaction on metals were 26% off, mostly too low, which misses (rev-vdW-DF2 was 26% off, mostly too low, and misses). The 14 free-energy barriers to a layer's decomposition on metals were 51% off, mostly too high, which misses, and is no better than guessing one value for all (rev-vdW-DF2 was 50% off, and misses). The worst was four times too high, in a perfect layer that left its fragments no free site, and 3 more layers gave no value. The 10 chances that a precursor reacts at a collision were 4.2 decades off, too high in 8, which misses, and is no better than guessing one value for all (rev-vdW-DF2 was 4.0 decades off, too high in 8, and misses). About half of those references are our estimates from the dose that saturates a face, whereas the calculation is for its best site. The 12 chances that H₂ or CH₄ reacts at a collision with a metal were 1.6 decades off, too high in 12, which passes (rev-vdW-DF2 was 1.0 decades off, too high in 10, and passes). The 43 full layers' densities were 27% off, which misses. On metals the outcome was right for 42 of 43 molecules that react on heating, and 18 of 27 that leave whole, which misses. Another 5 of its slowest cases hadn't ended. No rate was checked for a precursor of Mo, Ru or Hf, on a native oxide, or for any precursor on a layer. The Si₃N₄ slab isn't in its lowest form. The values here count from the slab as it was prepared, unless they say otherwise.", "definitions": "Energies are electronic ones, in eV, with no zero-point term. A binding energy, a top and a reaction energy count from the surface and the molecule apart, and are negative where they lie lower. A reaction's top is its highest saddle, or what stands in for one, and its products may lie higher still. Its barrier is that top above the whole molecule's bound state, as it's given. No barrier was searched between that state and the gas or a path's start, so the desorption barrier is taken as the binding's size. A reaction's values are those of the site where its path was followed, and its product may lie lower at another. A table of the fastest reaction's rates takes each method's own fastest at each temperature. But on a layer each reaction's way in from the gas was followed too, and gives the top where it's the harder step. A layer's loss counts from the intact layer, with any co-reactant apart. It's that of one of the better-held molecules, so a weaker one may go sooner, and the last ones later. A method that has no value for it is given r²SCAN+rVV10's in the fates. Those and the uptakes are a freshly dosed layer's, before any co-reactant. A star marks what is bound to the surface, and ·H a molecule or ligand that has taken up a hydrogen.", "rates": {"about": "Rates are by transition-state theory, from each named method's energies on r²SCAN+rVV10's structures, with a value for each temperature. The spread is the range of the methods' logarithms. rev-vdW-DF2 and optB88-vdW are close kin, so their agreement shows little. Gases are ideal, with their translation, rigid rotation, symmetry number and spin. Calculated vibrations are r²SCAN+rVV10's harmonic ones, of the whole molecule and of the surface's light atoms that it engages. A small imaginary one counts as real, and any under 50 cm⁻¹ is raised to that. Estimated vibrations come from a rule of ours, which turns a gas's rigid motions into soft vibrations and is fitted to calculated ones, so their prefactors are only typical ones. On 919 calculated states, most of them outside that fit, it misses the free energy's thermal part by 12% on average (about 13-fold in a rate at 280 °C), and by far more with bulky ligands, so it's shifted to match a like calculated state where there is one. For a bulky precursor that is bonded or reacting on an insulator's layer, that shift instead comes from fits of ours to how tightly its structure is held, made on about 4,000 calculated states. With each face left out in turn, they miss those states' thermal part by 5% on average (about threefold in a rate at 250 °C). They're less sure in the most crowded states, and at a top that is no saddle. On a conductor's layer the same fits are used, and are less sure, since they were made on insulators. They're corrected there by half of their mean miss on the clean face, for that precursor or else for others. Every site is taken to cover 0.2 nm², to match the calculated one, to ignore its neighbours and to trap each molecule that strikes it while it's empty. Desorption follows from that by detailed balance. “At once” marks a constant over kT/h, about 10¹³ s⁻¹, where this theory fails and no spread is given. A reaction's rate is how fast an unreacted site is converted for good, if that were its only reaction. A product can fall back until its by-product leaves, or until a further step uses it up, which is assumed to take a second. Only the time that a site spends unreacted is counted, so a rate can exceed that step's. A layer's group that leaves as a molecule counts as lost only once it's in the gas. An H atom that splits off an arriving molecule on a metal is assumed not to return. The rate includes the wait for a molecule, so it can't exceed the collisions, and methods that all reach that limit may still differ on the barrier. Tunnelling, other conformers and a weakly bound molecule's free gliding are left out, so the spread isn't the whole error. These are single steps on an ideal face, and not rates of growth.", "celsius": [150, 250, 350], "pressures_Pa": {"precursor": 10, "inhibitor": 100, "co-reactant": 100}}, "surfaces": {"W(110)": {"is": "bare W(110)", "work_function_eV": {"r²SCAN+rVV10": 4.99}}, "Si₃N₄": {"is": "amorphous Si₃N₄ with 4.3 NH₂ and 4.3 NH per nm²", "note": "This is one patch of 1.2 nm² of one glass, whose sites differ from each other and from other patches'. Its top has tetrahedra that share an edge, which may be unusually reactive.", "slab's_band_edges_from_the_vacuum_eV": {"r²SCAN+rVV10": {"highest_filled": -4.53, "lowest_empty": -0.76}, "HSE06-D3(BJ)": {"highest_filled": -5.15, "lowest_empty": -0.75}}}}, "precursor_on_the_clean_surfaces": {"W(110)": {"cell": "1.13 nm², 64 atoms before the gas, 3×3 k-points and 510 eV", "whole_molecule": {"held_by": "3 bonds between its Hf and the face's W and 3 bonds between its N and the face's W", "shortest_distances_Å": {"its Hf to the face's W": 2.97, "its N to the face's W": 2.3}, "its_most_stretched_bond": "Hf–N, by 7%", "bader_charge_of_the_bound_molecule_e": -0.37, "binding_energy_eV": {"r²SCAN+rVV10": -4.02, "rev-vdW-DF2": -3.41, "optB88-vdW": -3.36, "spread": "0.66 eV (16%)"}, "vibrations": "calculated", "desorption": {"log10_prefactor_per_second_at_250_C": 23.8, "log10_rate_constant_per_second": {"r²SCAN+rVV10": [-23.7, -14.6, -8.5], "rev-vdW-DF2": [-16.6, -8.8, -3.6], "optB88-vdW": [-15.9, -8.3, -3.2], "spread": [7.8, 6.3, 5.3]}}}, "fastest_reaction_by_r²SCAN+rVV10_at_250_C": {"equation": "Hf(NMe₂)₄ → C₈H₂₃HfN₄* + H*, by C–H scission", "sort": "scission of one of its C–H bonds", "lengths_at_its_top_Å": {"C–H, parting": 1.48}, "bader_charge_of_the_gas's_atoms_at_its_end_e": -1.24, "barrier_eV": {"r²SCAN+rVV10": 0.4, "rev-vdW-DF2": 0.37, "optB88-vdW": 0.44, "spread": "0.07 eV (18%)"}, "vibrations": "calculated", "log10_prefactor_per_second_at_250_C": 13.2}, "log10_rate_of_the_fastest_reaction_per_site_per_second": {"r²SCAN+rVV10": [4.1, 4.1, 4.0], "rev-vdW-DF2": [4.1, 4.1, 4.0], "optB88-vdW": [4.1, 4.1, 4.0], "spread": [0.0, 0.0, 0.0]}, "other_reactions": [{"equation": "Hf(NMe₂)₄ → Hf(NMe₂)₃* + NMe₂*", "doubts": ["Some of these results are doubtful; see the notes after them."], "notes_on_the_results": {"doubts": ["At 250 °C its product mostly falls back.", "One of its bonds parts where no saddle was located, so its saddle is that of another stage."]}}]}, "Si₃N₄": {"cell": "1.16 nm², 105 atoms before the gas, 1×1 k-points and 510 eV", "doubts": ["Some of these results are doubtful; see the notes after them."], "whole_molecule": {"held_by": "1 bond between its N and the face's Si and 2 bonds between its Hf and the face's N", "shortest_distances_Å": {"its N to the face's Si": 1.94, "its Hf to the face's N": 2.43}, "its_most_stretched_bond": "Hf–N, by 20%", "bader_charge_of_the_bound_molecule_e": -0.08, "binding_energy_eV": {"r²SCAN+rVV10": -1.25, "rev-vdW-DF2": -0.98, "optB88-vdW": -1.29, "HSE06-D3(BJ)": -1.34, "ωB97M-V": -1.46, "spread": "0.48 eV (38%)"}, "vibrations": "calculated", "desorption": {"log10_prefactor_per_second_at_250_C": 23.6, "log10_rate_constant_per_second": {"r²SCAN+rVV10": [10.5, 13.0, "at once"], "rev-vdW-DF2": ["at once", "at once", "at once"], "optB88-vdW": [9.9, 12.6, "at once"], "HSE06-D3(BJ)": [9.3, 12.1, "at once"], "ωB97M-V": [7.9, 10.9, 13.0]}}}, "fastest_reaction_by_r²SCAN+rVV10_at_250_C": {"equation": "N–H* + Hf(NMe₂)₄ → N–Hf(NMe₂)₃* + HNMe₂", "doubts": ["Some of these results are doubtful; see the notes after them."], "sort": "exchange of its NMe₂ with the face's N–H", "lengths_at_its_top_Å": {"N–H, parting": 1.32, "H–N, forming": 1.27, "Hf–N, forming": 2.56}, "barrier_eV": {"r²SCAN+rVV10": 0.34, "rev-vdW-DF2": 0.35, "optB88-vdW": 0.35, "HSE06-D3(BJ)": 0.41, "ωB97M-V": 0.47, "spread": "0.13 eV (38%)"}, "top_eV": {"r²SCAN+rVV10": -0.91, "rev-vdW-DF2": -0.63, "optB88-vdW": -0.94, "HSE06-D3(BJ)": -0.93, "ωB97M-V": -0.99, "spread": "0.36 eV (40%)"}, "reaction_energy_with_the_by_product_in_the_gas_eV": {"r²SCAN+rVV10": -0.33, "rev-vdW-DF2": -0.21, "optB88-vdW": -0.4, "HSE06-D3(BJ)": -0.52, "ωB97M-V": -0.39, "spread": "0.31 eV (94%)"}, "the_same_with_the_product_settled_to_a_lower_form_which_the_rates_do_not_use_eV": {"r²SCAN+rVV10": -1.11, "rev-vdW-DF2": -0.92, "optB88-vdW": -1.14, "HSE06-D3(BJ)": -1.28, "ωB97M-V": -1.27, "spread": "0.36 eV (32%)"}, "desorption_barrier_of_the_by_product_eV": {"r²SCAN+rVV10": 0.65, "rev-vdW-DF2": 0.51, "optB88-vdW": 0.64, "HSE06-D3(BJ)": 0.53, "ωB97M-V": 0.73, "spread": "0.22 eV (34%)"}, "vibrations": "calculated", "log10_prefactor_per_second_at_250_C": 13.1, "notes_on_the_results": {"doubts": ["A neighbouring proton served, and at the path's end its group hasn't got the reacting group's own in return.", "On its path the molecule comes near its periodic image, so the values include that contact."]}}, "log10_rate_of_the_fastest_reaction_per_site_per_second": {"r²SCAN+rVV10": [3.3, 1.8, 0.5], "rev-vdW-DF2": [0.6, -0.8, -1.7], "optB88-vdW": [3.8, 2.1, 0.8], "HSE06-D3(BJ)": [3.8, 2.1, 0.7], "ωB97M-V": [3.9, 2.6, 1.1], "spread": [3.3, 3.4, 2.8]}, "other_reactions": [{"equation": "Hf(NMe₂)₄ → HfC₈H₂₄N₄*, with new covalent bonds, with further changes of bonds", "doubts": ["Some of these results are doubtful; see the notes after them."], "r²SCAN+rVV10": {"top_eV": 0.07, "reaction_energy_eV": -2.14}, "notes_on_the_results": {"doubts": ["Bonds other than its own changed too, and the energies include that.", "Its reaction energy is that of a lower form of the product, to which no way was calculated."]}}], "notes_on_the_results": {"doubts": ["The bound molecule has a bond far longer than in the gas (Hf–N, by 20%), so it's only loosely called whole."]}}}, "inhibitor_on_the_clean_surfaces": {"W(110)": {"cell": "1.13 nm², 64 atoms before the gas, 3×3 k-points and 510 eV", "whole_molecule": {"held_by": "1 bond between its N and the face's W and 1 bond between its C and the face's W", "shortest_distances_Å": {"its N to the face's W": 2.59, "its C to the face's W": 2.65}, "its_most_stretched_bond": "Si–N, by 4%", "bader_charge_of_the_bound_molecule_e": -0.12, "binding_energy_eV": {"r²SCAN+rVV10": -1.02, "rev-vdW-DF2": -0.74, "optB88-vdW": -0.77, "spread": "0.28 eV (27%)"}, "vibrations": "calculated", "desorption": {"log10_prefactor_per_second_at_250_C": 19.5, "log10_rate_constant_per_second": {"r²SCAN+rVV10": [7.5, 9.8, 11.4], "rev-vdW-DF2": [10.9, 12.6, "at once"], "optB88-vdW": [10.6, 12.3, "at once"], "spread": [3.4, 2.8, null]}}}, "fastest_reaction_by_r²SCAN+rVV10_at_250_C": {"equation": "SiMe₃(NHSiMe₃) → C₆H₁₈NSi₂* + H*, by C–H scission", "sort": "scission of one of its C–H bonds", "lengths_at_its_top_Å": {"C–H, parting": 1.32}, "bader_charge_of_the_gas's_atoms_at_its_end_e": -1.15, "barrier_eV": {"r²SCAN+rVV10": 0.24, "rev-vdW-DF2": 0.29, "optB88-vdW": 0.38, "spread": "0.14 eV (58%)"}, "vibrations": "calculated", "log10_prefactor_per_second_at_250_C": 12.4}, "log10_rate_of_the_fastest_reaction_per_site_per_second": {"r²SCAN+rVV10": [5.3, 5.2, 4.9], "rev-vdW-DF2": [4.6, 3.4, 2.5], "optB88-vdW": [3.9, 2.8, 2.0], "spread": [1.4, 2.4, 2.9]}, "other_reactions": [{"equation": "SiMe₃(NHSiMe₃) → Si₂C₅H₁₆N* + CH₃*", "doubts": ["Some of these results are doubtful; see the notes after them."], "notes_on_the_results": {"doubts": ["Its reaction energy is that of a lower form of the product, to which no way was calculated."]}}, {"equation": "SiMe₃(NHSiMe₃) → SiMe₃* + NHSiMe₃*", "doubts": ["Some of these results are doubtful; see the notes after them."], "notes_on_the_results": {"doubts": ["No path was found.", "On its path the molecule comes near its periodic image, so the values include that contact."]}}, {"equation": "SiMe₃(NHSiMe₃) → hmds* + H*, by N–H scission", "doubts": ["Some of these results are doubtful; see the notes after them."], "notes_on_the_results": {"doubts": ["Its reaction energy is that of a lower form of the product, to which no way was calculated."]}}]}, "Si₃N₄": {"cell": "1.16 nm², 105 atoms before the gas, 1×1 k-points and 510 eV", "whole_molecule": {"held_by": "1 hydrogen bond between its N and the face's H and 1 hydrogen bond between its H and the face's N", "shortest_distances_Å": {"its N to the face's H": 2.26, "its H to the face's N": 2.38}, "bader_charge_of_the_bound_molecule_e": -0.01, "binding_energy_eV": {"r²SCAN+rVV10": -0.81, "rev-vdW-DF2": -0.74, "optB88-vdW": -1.0, "HSE06-D3(BJ)": -0.97, "ωB97M-V": -0.9, "spread": "0.26 eV (32%)"}, "vibrations": "calculated", "desorption": {"log10_prefactor_per_second_at_250_C": 18.2, "log10_rate_constant_per_second": {"r²SCAN+rVV10": [9.8, 11.4, 12.5], "rev-vdW-DF2": [10.6, 12.1, 13.1], "optB88-vdW": [7.6, 9.7, 11.0], "HSE06-D3(BJ)": [7.9, 9.9, 11.2], "ωB97M-V": [8.8, 10.6, 11.8], "spread": [3.0, 2.4, 2.1]}}}, "fastest_reaction_by_r²SCAN+rVV10_at_250_C": {"equation": "N–H* + SiMe₃(NHSiMe₃) → N–SiMe₃* + SiMe₃(NH₂)", "sort": "exchange of its NHSiMe₃ with the face's N–H", "lengths_at_its_top_Å": {"N–H, parting": 1.15, "H–N, forming": 1.46, "Si–N, forming": 1.92}, "barrier_eV": {"r²SCAN+rVV10": 1.75, "rev-vdW-DF2": 1.66, "optB88-vdW": 1.73, "HSE06-D3(BJ)": 1.73, "ωB97M-V": 1.87, "spread": "0.21 eV (12%)"}, "top_eV": {"r²SCAN+rVV10": 0.94, "rev-vdW-DF2": 0.92, "optB88-vdW": 0.73, "HSE06-D3(BJ)": 0.76, "ωB97M-V": 0.98, "spread": "0.25 eV (27%)"}, "desorption_barrier_of_the_by_product_eV": {"r²SCAN+rVV10": 0.8, "rev-vdW-DF2": 0.75, "optB88-vdW": 0.94, "HSE06-D3(BJ)": 0.93, "ωB97M-V": 0.84, "spread": "0.19 eV (24%)"}, "vibrations": "calculated", "log10_prefactor_per_second_at_250_C": 12.1}, "log10_rate_of_the_fastest_reaction_per_site_per_second": {"r²SCAN+rVV10": [-12.0, -9.9, -8.5], "rev-vdW-DF2": [-11.8, -9.8, -8.4], "optB88-vdW": [-9.6, -8.0, -6.8], "HSE06-D3(BJ)": [-9.9, -8.2, -7.0], "ωB97M-V": [-12.5, -10.3, -8.8], "spread": [2.9, 2.3, 2.0]}, "other_reactions": [{"equation": "SiMe₃(NHSiMe₃) → hmds* + H*, by N–H scission, opening one of the face's Si–N bonds", "doubts": ["Some of these results are doubtful; see the notes after them."], "r²SCAN+rVV10": {"top_eV": 1.16, "reaction_energy_eV": -0.07}, "notes_on_the_results": {"doubts": ["At 250 °C its product mostly falls back.", "One of its bonds parts where no saddle was located, so its saddle is that of another stage.", "Its reaction energy is that of a lower form of the product, to which no way was calculated."]}}]}}, "inhibitor_layers": {"W(110)": {"form": "a layer of Si₂C₆H₁₈N from SiMe₃(NHSiMe₃), held by C–W and N–W bonds (SiMe₃(NHSiMe₃) → Si₂C₆H₁₈N* + ½ H₂)", "doubts": ["Some of these results are doubtful; see the notes after them."], "molecules_in_the_cell": 3, "molecules_per_nm2": 2.0, "height_Å": 6.1, "bonds_to_the_face": {"C–W": {"for_each_molecule": 2.7, "mean_Å": 2.29}, "Si–W": {"for_each_molecule": 1.0, "mean_Å": 2.89}, "N–W": {"for_each_molecule": 1.0, "mean_Å": 2.43}}, "share_of_the_face_hidden_from_above": 0.97, "widest_opening_from_above_Å": 0.6, "widest_opening_with_one_missing_Å": 5.4, "energy_of_adding_the_first_eV": {"r²SCAN+rVV10": -1.58, "rev-vdW-DF2": -1.32, "optB88-vdW": -1.28, "spread": "0.30 eV (19%)"}, "loss_by_heat": {"doubts": ["Only the scission of one of each molecule's Si–C bonds was searched. Its other bonds may part far sooner.", "Some of these results are doubtful; see the notes after them."], "vibrations": "calculated and estimated", "log10_rate_of_crossing_its_top_per_molecule_per_second": {"r²SCAN+rVV10": [11.3, 11.6, 11.7], "rev-vdW-DF2": [10.9, 11.2, 11.5], "optB88-vdW": [9.9, 10.4, 10.8], "spread": [1.4, 1.2, 0.9]}, "notes_on_the_results": {"doubts": ["By r²SCAN+rVV10 at 250 °C its product mostly falls back, so its rate of crossing is an upper limit on its decomposing by this path.", "In C₆H₁₈NSi₂* → CH₂* + C₅H₁₆NSi₂* nothing was followed to the gas. Its products lie where the path ended, which may be far above their lowest places. So the molecule may decompose nearly as fast as it crosses that top.", "Of the layer's molecules, 1 broke further as it was packed. Only the others were tried, and the best held of those where the better-held half has none."]}}, "loss_by_H₂O": {"doubts": ["Some of these results are doubtful; see the notes after them."], "reaction_energy_with_the_by_product_in_the_gas_eV": {"r²SCAN+rVV10": 0.1, "rev-vdW-DF2": -0.11, "optB88-vdW": -0.06, "spread": "0.21 eV (210%)"}, "the_same_with_the_product_settled_to_a_lower_form_which_the_rates_do_not_use_eV": {"r²SCAN+rVV10": -0.28, "rev-vdW-DF2": -0.46, "optB88-vdW": -0.38, "spread": "0.18 eV (64%)"}, "vibrations": "calculated", "log10_rate_per_molecule_per_second": {"r²SCAN+rVV10": [0.1, 0.8, 1.4], "rev-vdW-DF2": [1.3, 1.8, 2.2], "optB88-vdW": [3.7, 3.7, 3.8], "spread": [3.6, 2.9, 2.4]}, "notes_on_the_results": {"doubts": ["A stretch of its way has no located saddle, and a higher one may lie there.", "This is of H₂O's binding. The face has rearranged under the bound molecule, in that 1 of its W–N bonds parted. The binding includes that, and no barrier to it was searched for.", "The layer is crowded, in that its weakest molecule gains 0.3 eV less than a lone one in r²SCAN+rVV10. Any one molecule's loss can relieve that, so a fast loss may only thin the layer.", "Of the layer's molecules, 1 broke further as it was packed. Only the others were tried, and the best held of those where the better-held half has none."]}}, "notes_on_the_results": {"doubts": ["The program warned of the cell with 4 molecules (density in vacuum).", "In the layer with a hole other bonds changed as DFT relaxed it (1 C–Si parted), which its energy includes."]}}, "Si₃N₄": {"no_layer": "No layer was built, since by r²SCAN+rVV10 the whole molecule leaves within a second even at 100 °C, and no reaction that was found would leave a lasting product within an hour at 1 kPa and up to 400 °C."}}, "precursor_on_a_full_layer": {"W(110)": {"note": "These take the layer as given, though r²SCAN+rVV10 doesn't show it to stay at 150 or 250 or 350 °C.", "cell": "1.48 nm², with 165 atoms in the slab and its layer, 2×2 k-points and a cutoff of 510 eV", "whole_molecule": {"held_by": "no bond or hydrogen bond, going by distances", "shortest_distances_Å": {"its H to an inhibitor's H": 2.12}, "height_of_its_Hf_above_the_undisturbed_layer's_highest_heavy_atom_Å": 3.0, "bader_charge_of_the_bound_molecule_e": 0.01, "binding_energy_eV": {"r²SCAN+rVV10": -0.67, "rev-vdW-DF2": -0.55, "optB88-vdW": -0.79, "spread": "0.24 eV (36%)"}, "vibrations": "estimated", "desorption": {"log10_rate_constant_per_second": {"r²SCAN+rVV10": [12.5, "at once", "at once"], "rev-vdW-DF2": ["at once", "at once", "at once"], "optB88-vdW": [11.0, 12.6, "at once"]}}}, "fastest_reaction_by_r²SCAN+rVV10_at_250_C": {"equation": "[C₆H₁₇NSi₂]H* + Hf(NMe₂)₄ → [C₆H₁₇NSi₂]Hf(NMe₂)₃* + HNMe₂, where the inhibitor's group is in square brackets", "sort": "an attack at the inhibitor's own N–H", "lengths_at_its_top_Å": {"N–H, parting": 1.28, "H–N, forming": 1.38, "Hf–N, forming": 2.48}, "barrier_eV": {"r²SCAN+rVV10": 0.79, "rev-vdW-DF2": 0.87, "optB88-vdW": 0.76, "spread": "0.11 eV (14%)"}, "reaction_energy_with_the_by_product_in_the_gas_eV": {"r²SCAN+rVV10": -0.51, "rev-vdW-DF2": -0.43, "optB88-vdW": -0.72, "spread": "0.29 eV (57%)"}, "desorption_barrier_of_the_by_product_eV": {"r²SCAN+rVV10": 0.24, "rev-vdW-DF2": 0.08, "optB88-vdW": 0.2, "spread": "0.16 eV (67%)"}, "vibrations": "estimated", "log10_prefactor_per_second_at_250_C": 9.7}, "log10_rate_of_the_fastest_reaction_per_site_per_second": {"r²SCAN+rVV10": [-5.9, -5.9, -5.8], "rev-vdW-DF2": [-8.1, -7.7, -7.3], "optB88-vdW": [-4.0, -4.4, -4.5], "spread": [4.1, 3.3, 2.8]}, "other_reactions": [{"equation": "Hf(NMe₂)₄ → C₈H₂₃HfN₄* + H*, by C–H scission", "doubts": ["Some of these results are doubtful; see the notes after them."], "notes_on_the_results": {"doubts": ["Its saddle wasn't followed down to the reactants and the products.", "Its product has a HfC₈H₂₃N₄ with no bond to the face or the layer. Whether that would stay wasn't calculated.", "The search moved inhibitors by up to 1.8 Å across the face, and the energies include that. No barrier to those moves was calculated, so the layer may block more than this shows."]}}]}}, "comparison": {"about": "These are calculated steps on ideal slabs, and no forecast of whether or where a film grows, even where the methods agree. A rule that we built on such steps called 22 of 50 published cases of selective deposition rightly (44%), where always saying “no selectivity” gets 25. What follows comes from the same states as the rates above. The precursor's uptake is how often an empty site gains it for at least a second. Where the bound molecule stays that long, every collision is assumed to count, less any that a calculated saddle before that state turns back. Otherwise it's the collisions times the chance of its likeliest reaction that leaves its central atom there. It has a range where a product can fall back or carry that atom off, or where the whole molecule, if it ignored its neighbours, would fill most sites but leaves within a second, as the further step that uses that state up takes a second or no time. Where r²SCAN+rVV10 has a by-product leave within that second, its calculated exit is the further step, and gives no range. By our own criterion the inhibitor stays where a lone molecule takes the layer's form within 100 s at 100 Pa, and then can't return to the gas within a second. A form that loses an H to a metal, or an acidic one to a bare metallic nitride's N or a metal's adsorbed O (whose hop to the metal is assumed), stays instead unless it's over 0.2 eV uphill in free energy, with that H adsorbed or gone as H₂ at 0.1 Pa, and always where we lack the H's energy. The layer is then taken to be complete, unless heat removes one of its molecules, or takes one over the top of a scission on a metal (other than a β hydrogen's), within a second, which may only thin it, and the precursor then has no rate. Nor has it where a form that wouldn't last crosses such a top, or loses one of two fragments other than H, sooner than it returns to the gas. Otherwise, where no form stays the surface is taken to be clean, though a few molecules may still break there, and where only another form does, whose layer wasn't calculated, the precursor has no rate. A layer is full by our own cut-off on what a further molecule gains, and a missing molecule's site is as it was before the inhibitor came. Further bonds, cross-links and reactions of a molecule's leftover ligands are left out, and only a few sorts of loss were searched. A form that has given off a by-product is assumed not to return, though on a hydroxylated oxide it might, by taking a neighbouring OH's proton.", "the_inhibitor's_fate": {"W(110)": {"note": "These leave out a possible way of decomposing, which wasn't searched.", "r²SCAN+rVV10": ["thins or decomposes", "thins or decomposes", "thins or decomposes"], "rev-vdW-DF2": ["thins or decomposes", "thins or decomposes", "thins or decomposes"], "optB88-vdW": ["thins or decomposes", "thins or decomposes", "thins or decomposes"]}, "Si₃N₄": {"r²SCAN+rVV10": ["reacts too slowly to stay", "reacts too slowly to stay", "reacts too slowly to stay"], "rev-vdW-DF2": ["reacts too slowly to stay", "reacts too slowly to stay", "reacts too slowly to stay"], "optB88-vdW": ["reacts too slowly to stay", "reacts too slowly to stay", "reacts too slowly to stay"], "HSE06-D3(BJ)": ["reacts too slowly to stay", "reacts too slowly to stay", "reacts too slowly to stay"], "ωB97M-V": ["reacts too slowly to stay", "reacts too slowly to stay", "reacts too slowly to stay"]}}, "log10_of_the_precursor's_uptake_on_W(110)_over_that_on_Si₃N₄": {"without the inhibitor": {"r²SCAN+rVV10": [0.8, 2.3, 3.5], "rev-vdW-DF2": [3.5, 4.9, 5.8], "optB88-vdW": [0.3, 1.9, 3.3], "spread": [3.2, 3.0, 2.5]}}, "at_250_C": {"the inhibitor": "By r²SCAN+rVV10, on W(110) the inhibitor thins or decomposes, and on Si₃N₄ it reacts too slowly to stay. On W(110) heat breaks up a better-held molecule of the layer in very roughly 10^-12 s (C₆H₁₈NSi₂* → CH₂* + C₅H₁₆NSi₂*, -0.2 eV), though its fragments may rejoin. What that leaves can differ from the calculated gap. On W(110) H₂O removes a better-held molecule of the layer in very roughly 10^-1 s (C₆H₁₈NSi₂* + H₂O → SiMe₃(NHSiMe₃) + OH*, +0.1 eV), which may only thin it, as it's crowded. What that leaves can differ from the calculated gap. On W(110) 1 of the layer's 3 molecules broke further as it was packed.", "without the inhibitor": "By r²SCAN+rVV10, on W(110) the precursor binds by 4.0 eV and stays, and is assumed to be taken up at every collision, which is an upper limit, as any barrier on its way in is left out. On Si₃N₄ the precursor is taken up by reacting (N–H* + Hf(NMe₂)₄ → N–Hf(NMe₂)₃* + HNMe₂), at about 10^2 s⁻¹. Its calculated uptake is at least tenfold faster on W(110) by all 3 methods. It's over 1 s⁻¹ on both by r²SCAN+rVV10 and optB88-vdW."}}, "run_times": {"about": "Measured hours of all the calculations that this pair draws on, most of which other records share. A card is a GPU.", "programs": ["dft", "dft", "PET-MAD-S 1.6.0", "simple-dftd3 1.7"], "r²SCAN+rVV10": {"core_hours": 1739.87}, "rev-vdW-DF2": {"core_hours": 146.29}, "optB88-vdW": {"core_hours": 155.42}, "HSE06-D3(BJ)": {"core_hours": 0.13, "card_hours": 0.09}, "ωB97M-V": {"core_hours": 0.34, "card_hours": 0.16}, "searches, and other runs": {"core_hours": 462.1, "card_hours": 0.21}}}